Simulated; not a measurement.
{"formula": "Ga2VCl8", "space_group": "C2/c", "property": "relaxed structure and formation energy", "method": {"name": "r²SCAN+U+rVV10 (U = 1 eV on V)", "program": "dft", "known_error": "On oxides and halides with a U in our tests, it missed measured formation enthalpies by 0.03 eV per atom and volumes by 2% on average. Its competing phases and elements may have used any of our builds. Put on one zero, their energies agreed within 0.13 meV per atom in nine of ten, but about one magnetic run in fifty ended in another state."}, "notes": ["A learned potential took the relaxation's first steps, and DFT finished it. No distortion of lower symmetry was looked for, except any that an order of spins or orbitals brings, so the crystal may be unstable against one.", "The hull is built from a list of measured and predicted phases of these elements, in the same method. Most of those were relaxed by a learned potential and then loosely by DFT, which in a few left the potential's cell as it was.", "The energies of the metals with a U, and of O₂, F₂ and Cl₂, each have a shift that is fitted to measured formation enthalpies.", "A label such as Cl1 counts that element's sites, in the structure's order.", "The formation energy is relative to α-Ga, V's fitted energy and Cl₂'s fitted energy.", "Our list of phases has no other structure of this formula, so none was compared.", "In our tests on five chlorides and bromides, the gap in r²SCAN with a U was up to 1.5 eV too narrow.", "r²SCAN+U+rVV10 can choose the wrong magnetic order, or give one to a crystal that really has none."], "structure": {"cell": {"a": 16.984, "b": 7.465, "c": 11.709, "beta": 131.92}, "sites": [["Ga", "8f", 0.0903, 0.2572, 0.0367], ["V", "4e", 0, 1.0123, 0.25], ["Cl", "8f", 0.0718, 0.2264, 0.6913], ["Cl", "8f", 0.0886, 0.2564, 0.2236], ["Cl", "8f", 0.1594, 0.0095, 0.0298], ["Cl", "8f", 0.1666, 0.4949, 0.0532]], "relaxed_in": "r²SCAN+U+rVV10 (U = 1 eV on V)", "before_relaxation": {"source": "a calculated one from the Alexandria database", "space_group": "C2/c", "cell": {"a": 17.8, "b": 8.425, "c": 11.853, "beta": 128.46}, "sites": [["Ga", "8f", 0.0826, 0.2388, 0.032], ["V", "4e", 0, 0.9953, 0.25], ["Cl", "8f", 0.0644, 0.2115, 0.681], ["Cl", "8f", 0.0801, 0.2149, 0.2179], ["Cl", "8f", 0.1451, 0.0221, 0.0071], ["Cl", "8f", 0.1528, 0.4567, 0.0544]]}}, "values": {"formation_energy_eV_per_atom": -1.393, "energy_above_hull_meV_per_atom": 0, "band_gap_eV": 2.91, "gap_is_direct": false, "least_direct_gap_eV": 2.96, "density_g_per_cm3": 2.85, "volume_Å3_per_atom": 25.1, "magnetic_order": "antiferromagnetic", "kind_of_order_is_decided_in_this_method": true, "net_moment_μB_per_formula_unit": 0.0, "dimensions_of_bonding": 1, "is_polar": false, "nearest_neighbours_Å": {"Ga–Cl": 2.13, "V–Cl": 2.5}, "neighbours": {"Ga": "4 Cl (1 at 2.13, 1 at 2.21 and 2 at 2.22 Å) [GaCl₄ tetrahedron, angles 98 to 113°]", "V": "6 Cl (4 at 2.50 and 2 at 2.51 Å) [VCl₆ octahedron, angles 84 to 96°]", "Cl1": "1 Ga at 2.22 Å and 1 V at 2.50 Å (Ga–Cl–V 88°)", "Cl2": "1 Ga at 2.21 Å and 1 V at 2.51 Å (Ga–Cl–V 122°)", "Cl3": "1 Ga at 2.22 Å and 1 V at 2.50 Å (Ga–Cl–V 88°)", "Cl4": "1 Ga at 2.13 Å"}, "shortest_distances_of_other_pairs_Å": {"Ga–V": 3.28}, "lowest_mixture_of_other_formulas": [{"formula": "GaCl3", "space_group": "P2_1/c", "share_of_atoms": 0.727, "formation_energy_eV_per_atom": -1.282, "structure_is_by_analogy": true}, {"formula": "VCl2", "space_group": "P-3m1", "share_of_atoms": 0.273, "formation_energy_eV_per_atom": -1.623, "structure_is_from": "the Materials Project"}], "energy_above_that_mixture_meV_per_atom": -18}, "notes_on_the_results": {"notes": ["Through its 4 Cl, Ga shares an edge with 1 V, and a corner with 1 V. Through its 6 Cl, V shares edges with 2 Ga, and corners with 2 Ga.", "The strongest bonds, judged by their lengths, form chains, and the shortest contact between those is Cl–Cl at 3.61 Å.", "The GaCl₃ in the mixture lies 5 meV per atom below a measured form, which is in space group C2/m (COD 8103997).", "Occupations of the d shells' natural orbitals, out of 1 for each spin, with U = 1 eV on V: V, majority 0.99 × 2, 0.98, 0.16 × 2 and minority 0.13, 0.12, 0.03 × 3.", "The band gap is indirect, from the zone-boundary point k = (0.5, 0.5, −0.5) to Γ. The least direct gap lies at Γ. Here k is in the reciprocal axes of the conventional cell."]}, "run_times": {"relaxation_and_ground_state": ["The learned potential PET-OMat, first guess at the structure, which DFT may not use (22 atoms): 13 s on 4 vCPUs (AMD EPYC).", "r²SCAN+U+rVV10 single point, 20 runs (spin-polarised): from 7 s (22 atoms, 24 k-points, light settings) to 32 s (22 atoms, 45 k-points, light settings) on 16 vCPUs, summing to 4.8 min.", "r²SCAN+U+rVV10 single point (22 atoms, 18 k-points, light settings): 31 s on 4 vCPUs (Intel Xeon).", "r²SCAN+U+rVV10 relaxation, 4 runs (22 atoms, spin-polarised): from 14 s (18 k-points, 2 steps) to 37 s (75 k-points, 2 steps) on 16 vCPUs, summing to 92 s.", "r²SCAN+U+rVV10 single point with band energies, 2 runs (22 atoms, 75 k-points, spin-polarised): 29 s (bands at 20 k-points) and 35 s (bands at 47 k-points) on 16 vCPUs (AMD EPYC).", "Together these used 2.0 vCPU-hours."]}}